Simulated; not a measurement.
{"formula": "Nb5Al2C3", "space_group": "R-3m", "property": "phonon-limited electrical resistivity", "method": {"name": "Harmonic phonons and their coupling to the electrons by linear response in r²SCAN, without spin–orbit coupling, and then the Boltzmann equation, whose result our own script scales to the converged plasma energy", "program": "dft", "known_error": "In our tests it gave 0.35 to 1.6 times the measured resistivities of 37 compounds, and typically 0.85 times."}, "notes": ["The mesh of phonons stands for a supercell 12 Å wide. The electrons' smearing of 0.4 eV, with which the phonons were calculated, can hide a weak charge-density wave. For the sums over the Fermi surface, the phonons and their coupling were interpolated onto a much denser mesh.", "The resistivity that is given without an axis is the inverse of the conductivity's mean over directions, the mean free path is a mean too, and the plasma energy a root mean square.", "In our tests on 20 superconductors, λ in r²SCAN was typically 1.5 times the value inferred from experiment."], "caution": "Some of these results are doubtful; see the notes after them.", "values": {"resistivity_300K_microohm_cm": 29, "resistivity_by_axis_300K_microohm_cm": {"a": 21, "c": 190}, "resistivity_rise_300K_percent_per_K": 0.44, "resistivity_77K_microohm_cm": 2.7, "resistivity_of_8nm_wire_along_best_of_three_axes_300K_microohm_cm": 34, "current_weighted_mean_free_path_300K_nm": 8.7, "drude_lifetime_300K_fs": 15, "electronic_thermal_conductivity_by_wiedemann_franz_300K_W_per_m_K": 25, "plasma_energy_eV": 3.3, "plasma_energy_by_axis_eV": {"a": 4.0, "c": 1.2}, "root_mean_square_fermi_speed_1e6_m_per_s": 0.45, "states_of_both_spins_at_fermi_level_per_eV_per_atom": 0.29, "electron_phonon_coupling_lambda": 0.35, "transport_electron_phonon_coupling": 0.34, "phonon_energy_below_which_half_of_the_transport_coupling_lies_meV": 26, "phonon_energy_below_which_half_of_the_resistivity_at_77K_lies_meV": 21}, "structure": {"cell": {"a": 3.11, "c": 49.724}, "sites": [["Nb", "3a", 0, 0, 0], ["Nb", "6c", 0, 0, 0.1917], ["Nb", "6c", 0, 0, 0.2817], ["Al", "6c", 0, 0, 0.0966], ["C", "3b", 0, 0, 0.5], ["C", "6c", 0, 0, 0.3599]], "relaxed_in": "r²SCAN", "starting_structure": "a calculated one, made by putting other elements into a structure from the Materials Project or the Crystallography Open Database and relaxing it with the learned potential PET-OMat"}, "ground_state": {"method": "r²SCAN", "program": "dft", "energy_above_hull_meV_per_atom": 1, "magnetic_order": "none"}, "notes_on_the_results": {"notes": ["In μΩ cm, the resistivity is 1207 times the transport coupling, λ_tr, over the square of the plasma energy in eV, times 0.83 for how fully 300 K excites the phonons, and times 0.96 for the rest: the current favours the states that scatter least, and the bands change within kT of the Fermi level. The rise with temperature and the value at 77 K are by Ziman's formula, which at 77 K lay 10 to 80% above the full Boltzmann equation in our tests.", "The wire is a square one along a, the best of three directions at right angles, whose walls scatter every electron diffusely. Wires in other directions may differ: in our two tests on cubic metals, they gave up to 7% more in NiAl, and about twice as much in ReO₃.", "The mean free path isn't scaled to the converged plasma energy, and its convergence with the mesh for the Fermi surface wasn't checked. With an eighth of the points on the mesh for the Fermi surface, the resistivity comes out within 1%, and the wire's differs by under 1%. The full mesh's density of states is within 3% of the converged one. The phonons' own mesh wasn't refined. At q = (0, 0, 1.5) and q = (0.5, 0, 0.5) in the reciprocal axes of the cell that is given, where a distortion would double the primitive cell, the phonons are merely interpolated, so an instability there could be missed."]}, "run_times": {"this_property": ["r²SCAN single point, 2 runs (10 atoms): 7 s (100 k-points) and 17 s (676 k-points) on 4 vCPUs (Intel Xeon).", "r²SCAN relaxation (10 atoms, 361 k-points, 4 steps): 10 s on 16 vCPUs (Intel Xeon).", "r²SCAN DFPT electron–phonon coupling with its ground state, Boltzmann resistivity and Eliashberg equations (10 atoms, 432 k-points, 16-point q-mesh, 8,192-point fine k- and q-mesh): 43 min on 60 vCPUs (Intel Xeon).", "Together these used 43 vCPU-hours."]}}